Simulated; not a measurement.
{"formula": "Al2WO6", "space_group": "P4_2/mnm", "property": "infrared spectrum", "method": {"name": "r²SCAN, from the harmonic vibrations at Γ and the Born charges", "program": "dft", "known_error": "In our tests of r²SCAN on 200 measured infrared and Raman lines of 41 crystals, half of the frequencies were within 1.6% and nine in ten within 7%, soft ones worst, but no intensity was compared with a measurement."}, "notes": ["By symmetry, the optical modes are 4A1g + 2B1g + 4B2g + 6Eg, seen in Raman spectra alone; 4A2u + 8Eu, seen in infrared spectra alone; and A1u + 2A2g + 5B1u + B2u, seen in neither.", "The lines are at their harmonic, transverse frequencies. Stability away from Γ wasn't calculated. Intensities are areas, averaged over directions and for a mole of the formula as it's written. A relative one has the largest as 100, and is null where symmetry forbids the line. Brackets give the direction of the field that is absorbed. Only the main shares of the kinetic energy are given. A line with no motion named may still stretch bonds.", "The values leave out spin–orbit coupling.", "The remaining notes are on the crystal's structure and ground state.", "The gap in r²SCAN is typically 20 to 30% too narrow, by our tests."], "caution": "Some of these results are doubtful; see the notes after them.", "values": {"infrared_active_lines": 12, "strongest_line_cm-1": 376, "its_intensity_km_per_mol": 2130, "total_intensity_km_per_mol": 11567, "highest_polar_longitudinal_frequency_cm-1": 868, "lines": [{"frequency_cm-1": 88, "symmetry": "Eu (⊥ c)", "relative_intensity": 0, "raman_active": false, "kinetic_energy": "W 82%"}, {"frequency_cm-1": 174, "symmetry": "B1g", "relative_intensity": null, "raman_active": true, "kinetic_energy": "O 100%"}, {"frequency_cm-1": 187, "symmetry": "B1u", "relative_intensity": null, "raman_active": false, "kinetic_energy": "W 85%"}, {"frequency_cm-1": 255, "symmetry": "Eg", "relative_intensity": null, "raman_active": true, "kinetic_energy": "Al 70%, O 30%"}, {"frequency_cm-1": 275, "symmetry": "Eu (⊥ c)", "relative_intensity": 47, "raman_active": false, "kinetic_energy": "O 51%, W 40%"}, {"frequency_cm-1": 278, "symmetry": "A1u", "relative_intensity": null, "raman_active": false, "kinetic_energy": "O 100%"}, {"frequency_cm-1": 283, "symmetry": "A2g", "relative_intensity": null, "raman_active": false, "kinetic_energy": "O 100%"}, {"frequency_cm-1": 325, "symmetry": "Eu (⊥ c)", "relative_intensity": 46, "raman_active": false, "kinetic_energy": "O 89%"}, {"frequency_cm-1": 332, "symmetry": "A2u (∥ c)", "relative_intensity": 79, "raman_active": false, "kinetic_energy": "O 58%, W 39%"}, {"frequency_cm-1": 332, "symmetry": "Eg", "relative_intensity": null, "raman_active": true, "kinetic_energy": "Al 69%, O 31%"}, {"frequency_cm-1": 333, "symmetry": "B1u", "relative_intensity": null, "raman_active": false, "kinetic_energy": "Al 62%, O 34%"}, {"frequency_cm-1": 376, "symmetry": "Eu (⊥ c)", "relative_intensity": 100, "raman_active": false, "kinetic_energy": "Al 65%, O 32%", "motion": "stretches Al–O"}, {"frequency_cm-1": 383, "symmetry": "Eg", "relative_intensity": null, "raman_active": true, "kinetic_energy": "O 70%, Al 30%"}, {"frequency_cm-1": 398, "symmetry": "Eu (⊥ c)", "relative_intensity": 14, "raman_active": false, "kinetic_energy": "Al 62%, O 29%"}, {"frequency_cm-1": 428, "symmetry": "B2u", "relative_intensity": null, "raman_active": false, "kinetic_energy": "O 100%"}, {"frequency_cm-1": 439, "symmetry": "A2u (∥ c)", "relative_intensity": 96, "raman_active": false, "kinetic_energy": "Al 67%, O 30%", "motion": "stretches Al–O"}, {"frequency_cm-1": 453, "symmetry": "B1g", "relative_intensity": null, "raman_active": true, "kinetic_energy": "O 100%"}, {"frequency_cm-1": 459, "symmetry": "Eg", "relative_intensity": null, "raman_active": true, "kinetic_energy": "O 82%, Al 18%", "motion": "stretches Al–O"}, {"frequency_cm-1": 459, "symmetry": "B2g", "relative_intensity": null, "raman_active": true, "kinetic_energy": "Al 57%, O 43%"}, {"frequency_cm-1": 468, "symmetry": "Eu (⊥ c)", "relative_intensity": 2, "raman_active": false, "kinetic_energy": "O 87%", "motion": "stretches Al–O"}, {"frequency_cm-1": 480, "symmetry": "B1u", "relative_intensity": null, "raman_active": false, "kinetic_energy": "O 96%", "motion": "stretches Al–O"}, {"frequency_cm-1": 499, "symmetry": "A2g", "relative_intensity": null, "raman_active": false, "kinetic_energy": "O 100%"}, {"frequency_cm-1": 499, "symmetry": "A1g", "relative_intensity": null, "raman_active": true, "kinetic_energy": "Al 99%", "motion": "stretches Al–O"}, {"frequency_cm-1": 544, "symmetry": "Eg", "relative_intensity": null, "raman_active": true, "kinetic_energy": "O 89%", "motion": "stretches Al–O"}, {"frequency_cm-1": 556, "symmetry": "A1g", "relative_intensity": null, "raman_active": true, "kinetic_energy": "O 100%", "motion": "stretches Al–O"}, {"frequency_cm-1": 576, "symmetry": "A2u (∥ c)", "relative_intensity": 4, "raman_active": false, "kinetic_energy": "O 86%", "motion": "stretches Al–O"}, {"frequency_cm-1": 579, "symmetry": "Eu (⊥ c)", "relative_intensity": 58, "raman_active": false, "kinetic_energy": "O 98%", "motion": "stretches W–O"}, {"frequency_cm-1": 582, "symmetry": "B1u", "relative_intensity": null, "raman_active": false, "kinetic_energy": "O 77%, Al 22%", "motion": "stretches Al–O"}, {"frequency_cm-1": 643, "symmetry": "Eu (⊥ c)", "relative_intensity": 76, "raman_active": false, "kinetic_energy": "O 81%", "motion": "stretches W–O"}, {"frequency_cm-1": 679, "symmetry": "B2g", "relative_intensity": null, "raman_active": true, "kinetic_energy": "O 81%, Al 19%", "motion": "stretches Al–O"}, {"frequency_cm-1": 686, "symmetry": "Eg", "relative_intensity": null, "raman_active": true, "kinetic_energy": "O 98%", "motion": "stretches W–O"}, {"frequency_cm-1": 704, "symmetry": "A2u (∥ c)", "relative_intensity": 20, "raman_active": false, "kinetic_energy": "O 98%", "motion": "stretches Al–O and W–O"}, {"frequency_cm-1": 736, "symmetry": "A1g", "relative_intensity": null, "raman_active": true, "kinetic_energy": "O 100%", "motion": "stretches W–O"}, {"frequency_cm-1": 776, "symmetry": "B2g", "relative_intensity": null, "raman_active": true, "kinetic_energy": "O 80%, Al 20%", "motion": "stretches W–O and Al–O"}, {"frequency_cm-1": 813, "symmetry": "B1u", "relative_intensity": null, "raman_active": false, "kinetic_energy": "O 86%", "motion": "stretches W–O"}, {"frequency_cm-1": 885, "symmetry": "A1g", "relative_intensity": null, "raman_active": true, "kinetic_energy": "O 100%", "motion": "stretches W–O"}, {"frequency_cm-1": 905, "symmetry": "B2g", "relative_intensity": null, "raman_active": true, "kinetic_energy": "O 96%", "motion": "stretches W–O and Al–O"}]}, "structure": {"cell": {"a": 4.486, "c": 8.604}, "sites": [["Al", "4e", 0, 0, 0.3359], ["W", "2a", 0, 0, 0], ["O", "4f", 0.3048, 0.3048, 0], ["O", "8j", 0.3017, 0.3017, 0.3338]], "relaxed_in": "r²SCAN", "starting_structure": "a calculated one from the Alexandria database"}, "ground_state": {"method": "r²SCAN", "program": "dft", "energy_above_hull_meV_per_atom": 13, "magnetic_order": "none"}, "notes_on_the_results": {"notes": ["The second strongest line, at 439 cm⁻¹, is 96% as strong as the strongest, so a small error could make them change places.", "The Born charges, as means over directions and each element's atoms, are 3.53 for Al, 7.32 for W and −2.40 for O."]}, "run_times": {"this_property": ["r²SCAN DFPT Γ-point phonons, permittivity and Born charges with their ground state (18 atoms, 100 k-points, further k-points of its own for the field's response): 31 s on 16 vCPUs (AMD EPYC)."]}}